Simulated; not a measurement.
{"formula": "EuFe2Si2", "space_group": "I4/mmm", "property": "plasma frequency and Fermi velocity", "method": {"name": "r²SCAN", "program": "The DFT code and BoltzTraP2 26.3.1", "known_error": "In our tests on 28 metals, its plasma frequencies missed the measured ones by 13% in the median and were mostly too high, most of all in the magnets Fe and FeSn, at 1.7 and 2.6 times the measured."}, "notes": ["BoltzTraP2 interpolated the bands from 1018 irreducible k-points. The sums over the Fermi surface are at 300 K, without spin–orbit coupling, averaged over magnetic domains. The plasma frequency is Drude's, unscreened. All electrons are taken to have one mean free path λ, which isn't calculated. Correlations that make electrons heavier are left out.", "These are the figures of the magnetic order that is given, and can change much with that order.", "The remaining notes are on the crystal's structure and ground state.", "r²SCAN puts Eu's filled 4f levels too high, which narrows the gap of a compound of divalent Eu or closes it, and its volume can be 5% too small. It also binds trivalent Eu too weakly, by about 0.6 eV for each Eu atom beyond its usual error, in our test against measurement. r²SCAN puts the magnetic metals Cr, Fe and Co too low in energy beside many of their compounds, so one that has been made can seem unstable, most of all where that element is among its competing phases.", "r²SCAN can give a metal moments that are too large, or that the real one lacks, and can choose the wrong order."], "caution": "The crystal's structure or ground state is in some doubt; see the notes after the results.", "structure": {"cell": {"a": 3.953, "c": 10.437}, "sites": [["Eu", "2a", 0, 0, 0], ["Fe", "4d", 0, 0.5, 0.25], ["Si", "4e", 0, 0, 0.3778]], "relaxed_in": "r²SCAN", "starting_structure": "a calculated one from the Materials Project"}, "values": {"plasma_frequency_eV": 2.01, "rms_fermi_velocity_1e5_m_per_s": 2.05, "resistivity_times_mean_free_path_1e-16_ohm_m2": 26.7, "lowest_plasma_frequency_eV": 1.94, "highest_plasma_frequency_eV": 2.15, "resistivity_times_mean_free_path_along_best_axis_1e-16_ohm_m2": 24.4, "resistivity_times_mean_free_path_along_worst_axis_1e-16_ohm_m2": 28.0}, "ground_state": {"method": "r²SCAN", "program": "dft", "energy_above_hull_meV_per_atom": 32, "magnetic_order": "antiferromagnetic", "kind_of_order_is_decided_in_this_method": false}, "notes_on_the_results": {"notes": ["The plasma frequency is 1.94 eV in the ab plane and 2.15 along c, with a root mean square of 2.01. On their own k-mesh, these sums have 0.60 states per eV and atom at the Fermi level.", "The resistivity times λ is 28.0 × 10⁻¹⁶ Ω m² in the ab plane and 24.4 along c, with a harmonic mean of 26.7.", "The remaining notes are on the crystal's structure and ground state.", "The magnetic order is undecided, since the lowest states are too close to rank with confidence.", "In its magnetic order, a distortion strains the crystal by up to 1.6% and shifts atoms by up to 0.09 Å, which is averaged out in the structure that is given."]}, "run_times": {"this_property": ["r²SCAN single point with band energies, 6 runs (10 atoms, 588 k-points, spin-polarised): from 23 s (bands at 134 k-points) to 56 s (bands at 404 k-points) on 16 vCPUs (AMD EPYC), summing to 3.7 min.", "BoltzTraP2, band interpolation and Boltzmann transport, 3 runs (10 atoms, 24 bands): from 8 s (134 irreducible k-points) to 12 s (1,018 irreducible k-points) on 4 vCPUs (AMD EPYC), summing to 29 s.", "Together these used 61 vCPU-minutes."]}}